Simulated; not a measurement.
{"step": "MoO2Cl2* + Si* → MoO2Cl* + SiCl*", "covered_by": "O*, 15 in the cell, or 12.1 a nm²", "face": "tetragonal MoSi₂(112)", "about": "Part of a network of reactions for the thermal atomic layer deposition of MoSi2 on itself. The slab was cut from the crystal at rev-vdW-DF2's lattice (a = 3.215, c = 7.867 Å), and is 8.3 Å thick, with its lowest 57% of atoms held and Si outermost. In rev-vdW-DF2 it had the lowest surface energy of 19 endings of 9 low-index faces that aren't polar, each in its smallest cell, at chemical potentials midway between those of the film's equilibria with its two neighbouring solids. In rev-vdW-DF2's tests of this slab with Cl, CO and an adatom, a finer k-mesh than the energies' moved an energy of adsorption by up to 0.02 eV (1.8%), a wider cell (where the site was the same) by 0.03 eV (2.3%), and more held layers by 0.09 eV (7.4%), where the percentages are of those energies' mean size. Its outer atoms shift off their symmetric places, in patterns that lie within 0.02 eV a cell of one another. The film is taken to be this form of the crystal, though it may grow in another, or be amorphous.", "method": "Plane-wave PAW DFT in our DFT code. rev-vdW-DF2 made the structures and vibrations, from starts that learned potentials proposed, and r²SCAN+rVV10, optB88-vdW and RPBE are single points on those structures. optB88-vdW is close kin to rev-vdW-DF2, so their agreement shows little. RPBE has no dispersion, so it binds large fragments too weakly, to the slab and to each other. A star marks what is adsorbed. Energies are electronic, with no zero-point energy unless they say so. PET-MAD ran with D3 dispersion. The slab is Mo24Si60, with its lowest 48 atoms held, in a cell of 1.24 nm² by 27.5 Å, with a dipole correction. Its k-mesh is 2×2 shifted for structures and 3×3 for energies, which are extrapolated from a Gaussian smearing of 0.2 eV. Each energy had a search for lower electronic states. rev-vdW-DF2's also tested for a magnet, and the other methods have spin only where it found one. In a bond or a structure the slab's atoms are marked (s) and the layer's (l), and z is from the slab's highest atom under the layer alone. Atoms count as bonded within 1.22 times the sum of their covalent radii plus 0.1 Å, and hollows of different stacking aren't told apart. Wavenumbers are with the slab held still, so by the reduced mass the stretch of a bond to one of its atoms is too low, by up to about half where that atom is much the lighter. The layer is held still too, so the stretch of a heavy atom's bond to one of its light atoms can be several times too low. The layer's copies are spectators, and whatever the equation names is added to them. Every structure has that same count, which stay whole on the slab but are arranged anew, and its energy is taken against the layer alone, as its own search arranged it, which needn't be the lowest way. What is added can squeeze the spectators into the rest of a small cell, which can cost more than on a wide face at this coverage. Only a metal atom that is added, bare or in a complex, may bond to spectators, and not if one of its ligands is their like. Any other bond to one counts as another species, and so as another step. Whether such a layer would form, or last at a process's temperature, isn't tested here. Each reactant and product is at its lowest found, in a cell of its own with the whole layer. But MoO2Cl2* was sought by landing the free molecule, so a lower form may lie behind a barrier. A path may pass through such a form, and the values still count from the given one.", "the_layer_alone_in_rev-vdW-DF2": {"copies_by_their_bonds": {"O to 2 Si": 9, "O to 1 Mo and 2 Si": 6}, "it_rebuilds_the_face": "It moves atoms of the slab by up to about 1.5 Å."}, "search": "The learned potential PET-MAD began 36 scans and 80 guesses with the bonds half made, tried tops in 64 further arrangements of the spectators, and refined the lowest.", "known_errors": ["Against 15 barriers of small molecules on Ru, Rh, Ir and NiAl, derived from measurements (three are those of functionals that match molecular beams, one of them RPBE), the mean absolute error was 0.41 eV (46% of the mean size) in rev-vdW-DF2, 0.50 (55%) in r²SCAN+rVV10, 0.35 (39%) in optB88-vdW and 0.16 (18%) in RPBE. On average rev-vdW-DF2 put the 7 from the gas 0.56 eV (77%) too low, the 5 splittings on the surface 0.29 eV (31%) too low and the 3 recombinations 0.28 eV (22%) too high. In rev-vdW-DF2, 29 differences between them of over 0.2 eV (0.87 on average) were 58% off, and 86% had the right sign. So rev-vdW-DF2 missed our pass mark (0.2 eV and 25%, with differences under 50% off and 85% right in sign). RPBE met it. Trends between faces are barely tested. No measured case had a halogen, a precursor or a large ligand, or was on Mo or a silicide.", "In all 26 whole reactions that were checked against tabulated enthalpies (of metal halides, carbonyls and RuO₄), all four methods put the way from the gaseous precursor to the film too far uphill, by a mean 1.6 to 1.9 eV a molecule (47% to 57% of the mean size). Their spread doesn't show this error, and how it's shared among the steps is unknown.", "That check is of clean faces. Among spectators only two values were checked, water's binding among O on Ru and CO's barrier to burning among O on Rh (with 0.44 of a layer, against the measured 0.5), and the mean absolute error was 0.18 eV (20% of the mean size) in rev-vdW-DF2, 0.33 (37%) in r²SCAN+rVV10, 0.18 (21%) in optB88-vdW and 0.27 (30%) in RPBE. These are too few for a pass.", "A lower arrangement may exist. A fragment that is no step's reactant has seldom had such a start.", "Of 161 random states and tops on covered faces, a search twice as long from another seed found one lower by over 0.1 eV for 29 (18%), by 1.12 eV at most, and only a higher one for 25. It found one for 1 of the 2 that had none.", "In 14 random cases with no spin in the narrower cells, VASP's r²SCAN+rVV10 gave the saddles' heights over their two ends within 0.008 eV of this program's on average (1.0% of their mean size), and 0.04 eV at worst."], "outcome": "Its barrier is unknown, which doesn't show that the step is slow. The search with the potential found no path from these reactants to these products. That may mean that the layer leaves it no room or reacts with it, or only that the search failed.", "reaction_energy_eV": {"covered": {"rev-vdW-DF2": 0.28, "r²SCAN+rVV10": 0.15, "optB88-vdW": 0.2, "RPBE": 1.18, "range": "1.03 eV, 228% of their mean size (0.13 eV without RPBE)", "signs": "agree"}, "clean": {"rev-vdW-DF2": -0.47, "r²SCAN+rVV10": -0.73, "optB88-vdW": -0.38, "RPBE": -0.73}}, "notes": ["MoO2Cl2* is bound differently on the clean face (Mo to 1 Mo and 3 Si; O to 1 Si (×2)), so the two faces' values are of unlike states."], "doubts": ["Some of these results are doubtful; see the notes after them."], "notes_on_the_results": {"doubts": ["MoO2Cl2*, with the layer, moves an atom of the slab by about 1.44 Å, so it doesn't simply lie on the face as that was cut.", "In rev-vdW-DF2 1 of 6 starts of MoO2Cl2* didn't stay as they were. The lowest of those bonded to a spectator, or changed or pushed off one, 0.29 eV below the given state, which may be short-lived.", "On PET-MAD 10 of 56 starts of MoO2Cl2* broke up, so it may split where it reaches the slab, as most of those starts put it in a ready hole in the layer. Its state is only the lowest that stayed whole.", "In rev-vdW-DF2 1 of 5 starts of MoO2Cl2* on the clean face didn't stay as they were. The lowest of those became MoOCl2* + O*, 0.07 eV below the given state, which may be short-lived.", "Si*, with the layer, moves an atom of the slab by about 1.67 Å, so it doesn't simply lie on the face as that was cut.", "MoO2Cl*, with the layer, moves an atom of the slab by about 1.59 Å, so it doesn't simply lie on the face as that was cut.", "MoO2Cl* on the clean face moves distant atoms of the slab by up to 0.41 Å, so its energy may include a change of the face itself.", "SiCl*, with the layer, moves an atom of the slab by about 1.48 Å, so it doesn't simply lie on the face as that was cut.", "SiCl* on the clean face moves distant atoms of the slab by up to 0.44 Å, so its energy may include a change of the face itself."]}, "run_times": ["a search for a fragment's layers with the learned potential PET-MAD (105 atoms): 2,355 s on 16 vCPUs (AMD EPYC).", "anneals by molecular dynamics, and relaxations with a learned potential, and not DFT (99 atoms): 109 s on one shared H100.", "relaxations with a learned potential, and not DFT (99 atoms): 1 s on one shared H100.", "rev-vdW-DF2 relaxation of a slab in our DFT code, 4 runs (99 atoms): 56 to 125 s each on 16 vCPUs (AMD EPYC).", "rev-vdW-DF2 single point on a slab in our DFT code, with a search for lower electronic states (99 atoms): 189 s on 16 vCPUs (AMD EPYC).", "a search for a fragment's poses with the learned potential PET-MAD (89 atoms): 1,492 s on 16 vCPUs (AMD EPYC).", "a search for a step's saddles with the learned potential PET-MAD, 2 runs (90 to 105 atoms): 2,421 to 2,833 s each on 16 vCPUs (AMD EPYC).", "a search for a fragment's poses among spectators with the learned potential PET-MAD (104 atoms): 694 s on 16 vCPUs (Intel Xeon)."]}